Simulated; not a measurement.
{"material": "amorphous SiO₂/largely crystalline HfO₂ with an oxide layer of 50% Ge and 50% Li, at 3.6×10¹⁴ cations/cm²", "family": "thinner and thicker dipole layers between amorphous silica and largely crystalline hafnia", "design": {"dopant": "Li", "codopant": "Ge", "share": 50, "cations": 4}, "added_cations_1e14_per_cm2": {"Ge": 1.81, "Li": 1.81}, "method": "Learned potentials made this structure. NEP89 quenched the two films, and PET-MAD relaxed them, and then, with every mass set to 25 u, melted the middle of the stack at 5000 K, held it at 3200 K for 4.5 ps, cooled it to 1400 K in 9 ps and then to 100 K, and relaxed it. r²SCAN at 500 eV (PAW, Γ point, dipole correction) then relaxed it for up to 12 steps, towards 0.12 eV/Å. Atoms tagged 0 stayed where the potentials put them, and those tagged 2 moved as one body. The undoped stacks' and crystalline oxides' values were calculated beforehand in the DFT code, with the same PAW files. A threshold shift is the vacuum step of a blank, which is the same stack with a layer of HfO₂, less this stack's. The blank's layer has as many cations as this one. What HSE06 adds to the blank is taken from a blank with eight. No cell was tested for whether bonds still join the silica to the hafnia.", "check_against_measurements": "At this dose the method failed its check. With La, Al and Y, mean shifts from the blank were 0.165 V off, where predicting no shift gives 0.166, though the three came out in the measured order. From the stack with no layer, which wasn't the check's zero, they were 0.05 V off. The measured values were interpolated or scaled from other doses, and the other elements and quantities are unchecked at this one. No measured shift was compared for Ge. No measured shift was compared for Li.", "limits": "There is no silicon channel, gate metal or fixed charge, and the layer was put at the interface by hand. The potentials have no explicit long-range electrostatics. PET-MAD's energies favour large dipoles more than r²SCAN's do, so it probably exaggerates differences between layers. The slab's free faces can set its gap. The melt's height is fixed by an assumed volume for each oxide, which the added thickness mostly repeats.", "note": "This is one small glass. Its step scatters from glass to glass by 0.6 to 1.2 V, depending on the layer, so only the mean of many is a prediction. A state's shares are as the DFT code divides it among the atoms, and another division would give other shares.", "zero_of_the_shifts": "The blank only adds HfO₂ to HfO₂, which should shift nothing, yet its vacuum step lies 0.21 ± 0.05 V from that of the stack with no layer, for an unknown cause. So the zero of these shifts is unsure by about that much, and those from the blank were mostly more negative than the measured ones.", "threshold_shift_of_all_cells_V": {"mean": -0.476, "standard_error": 0.076, "cells": 126, "mean_from_the_stack_with_no_layer": -0.257}, "r2SCAN": {"vacuum_step_hafnia_less_silica_eV": -0.046, "slab_gap_eV": 3.629, "highest_filled_state_shares": {"O": 0.94, "Si": 0.0, "Hf": 0.06, "Ge": 0.0, "Li": 0.0}, "lowest_empty_state_shares": {"O": 0.55, "Si": 0.04, "Hf": 0.38, "Ge": 0.02, "Li": 0.01}, "threshold_shift_V": -2.034, "largest_force_left_eV_per_angstrom": 0.117, "dopants": {"Ge": {"effective_coordination_number": 3.99, "oxygen_bond_angstrom": 1.751, "share_of_its_oxygens_on_Si": 0.38, "share_of_its_oxygens_on_Hf": 0.62}, "Li": {"effective_coordination_number": 2.58, "oxygen_bond_angstrom": 1.996, "share_of_its_oxygens_on_Si": 0.29, "share_of_its_oxygens_on_Hf": 1.0}}, "Si_O_Si_bridges": 45, "oxygens_on_one_Si": 6, "O_O_bonds": 0}, "structure_from_the_learned_potentials": {"cell_angstrom": [10.5, 10.5, 28.0], "elements": "O O O O O Si O Si O O O O Si O Si O Si O Si O O O O Si O Si Si Si O Si O O O Si O Si Si O Si Si O O Si O O Si O Si O O O O O O O Si Si O O O O Si O O O O O O Si O O Si O Hf O O O O Hf Hf O O Hf O O Hf O O Hf O Hf O O O O O Hf O Hf O O O O O O O Hf O O O Hf Hf Hf O O Hf O Hf Hf O O O Hf Hf Hf O O O O O O Hf Hf Hf O O Hf O O O O O O Hf Ge O Li O O O O Li Ge", "tags": "000101110101011001100000000101101110000000101101110011000101111110111101122221211211221121212222121122221221211221121212221111222112111211111212111111111", "positions_angstrom": [[1.98, 3.914, 8.176], [7.871, 2.614, 8.294], [5.545, 5.747, 6.798], [4.564, 7.702, 10.163], [4.013, 0.08, 6.218], [1.814, 0.592, 13.671], [3.448, 5.058, 10.698], [0.583, 4.452, 11.94], [9.98, 6.447, 5.416], [6.828, 4.177, 12.802], [4.756, 4.007, 8.566], [5.622, 0.792, 12.105], [0.583, 4.335, 8.906], [6.561, 9.308, 10.603], [3.715, 8.369, 11.375], [0.914, 9.46, 9.155], [7.845, 2.907, 6.679], [0.334, 2.876, 12.143], [2.035, 10.473, 9.718], [8.814, 4.104, 6.158], [8.344, 1.584, 5.843], [6.611, 7.559, 8.475], [1.002, 4.284, 5.762], [5.262, 9.753, 6.834], [1.362, 9.98, 6.642], [8.335, 0.04, 6.366], [10.143, 5.045, 6.257], [0.073, 1.415, 11.493], [5.351, 8.254, 6.21], [5.414, 4.246, 13.62], [1.993, 9.538, 14.177], [2.798, 0.661, 8.469], [9.844, 5.094, 12.713], [6.112, 9.742, 12.123], [3.008, 1.069, 12.68], [9.176, 7.733, 6.055], [5.084, 4.227, 6.996], [10.095, 8.07, 7.351], [2.203, 3.553, 6.588], [0.196, 9.522, 7.707], [6.27, 3.27, 6.428], [4.989, 9.603, 8.421], [4.382, 1.807, 12.234], [9.394, 0.018, 7.621], [9.124, 1.406, 10.703], [4.622, 4.104, 10.138], [2.123, 1.965, 6.283], [3.187, 5.659, 12.173], [0.372, 0.426, 12.781], [5.966, 4.906, 10.522], [6.756, 10.362, 6.705], [8.835, 9.25, 5.437], [2.805, 7.228, 12.06], [4.765, 8.881, 12.503], [10.26, 2.956, 9.078], [2.582, 0.539, 6.87], [6.294, 7.138, 6.928], [2.921, 9.627, 10.761], [7.734, 7.048, 6.247], [4.468, 5.479, 13.167], [8.318, 3.881, 10.594], [7.292, 4.837, 11.395], [7.781, 6.373, 11.688], [1.91, 4.878, 12.773], [1.286, 1.164, 10.476], [10.331, 5.324, 7.859], [4.379, 2.643, 10.828], [0.715, 4.948, 10.398], [8.792, 2.652, 9.646], [4.613, 2.87, 13.419], [3.7, 4.014, 6.18], [5.735, 8.548, 9.421], [6.811, 2.347, 16.814], [1.848, 7.402, 21.056], [5.345, 0.718, 22.584], [0.097, 1.032, 20.757], [5.344, 3.526, 22.522], [1.791, 2.546, 18.866], [8.848, 2.151, 21.051], [5.058, 1.016, 17.185], [1.564, 1.538, 14.932], [1.845, 0.719, 22.579], [3.772, 3.76, 18.479], [7.822, 1.786, 14.404], [5.349, 8.779, 22.53], [5.348, 7.403, 21.06], [3.375, 7.815, 16.673], [1.949, 7.747, 18.906], [3.598, 10.067, 22.155], [9.486, 9.929, 15.179], [0.099, 10.069, 22.153], [5.514, 0.068, 15.471], [3.597, 1.033, 20.764], [8.848, 5.966, 22.581], [5.343, 5.965, 22.584], [7.101, 8.811, 20.579], [1.746, 1.518, 17.048], [0.097, 6.285, 20.762], [7.014, 3.517, 18.53], [5.26, 7.513, 18.948], [1.846, 5.965, 22.577], [3.597, 6.286, 20.761], [1.844, 3.526, 22.516], [7.097, 6.286, 20.768], [3.236, 10.496, 17.326], [3.591, 3.555, 20.566], [0.095, 4.815, 22.146], [5.464, 4.715, 18.308], [0.097, 8.806, 20.576], [8.931, 8.085, 18.742], [10.343, 3.788, 18.401], [3.593, 4.816, 22.148], [5.346, 2.151, 21.055], [8.422, 4.819, 18.018], [3.654, 2.495, 16.887], [7.098, 10.069, 22.16], [8.666, 4.258, 15.319], [1.846, 2.15, 21.048], [6.96, 8.438, 18.319], [1.85, 8.777, 22.525], [8.846, 3.527, 22.52], [0.092, 3.557, 20.563], [1.782, 6.75, 17.264], [7.447, 10.442, 15.012], [9.749, 9.315, 17.327], [8.869, 2.496, 18.963], [7.095, 3.56, 20.569], [7.097, 1.036, 20.77], [8.849, 8.778, 22.533], [0.375, 7.979, 16.193], [0.511, 0.137, 17.767], [7.095, 4.816, 22.152], [8.785, 5.993, 16.36], [3.744, 8.8, 18.426], [0.055, 5.611, 17.236], [8.852, 0.72, 22.581], [0.131, 8.685, 14.253], [0.207, 2.817, 16.772], [7.312, 7.209, 16.779], [5.497, 9.93, 18.337], [5.33, 2.182, 18.95], [3.606, 8.809, 20.574], [7.236, 9.515, 13.246], [8.848, 7.405, 21.061], [7.326, 3.17, 15.331], [9.112, 7.026, 14.489], [10.355, 2.857, 14.967], [5.922, 4.249, 15.144], [7.818, 9.926, 17.055], [10.197, 8.009, 12.403], [2.456, 5.045, 17.883], [3.706, 9.163, 15.298], [9.138, 6.686, 12.753]]}, "structure_after_r2SCAN": {"cell_angstrom": [10.5, 10.5, 28.0], "elements": "O O O O O Si O Si O O O O Si O Si O Si O Si O O O O Si O Si Si Si O Si O O O Si O Si Si O Si Si O O Si O O Si O Si O O O O O O O Si Si O O O O Si O O O O O O Si O O Si O Hf O O O O Hf Hf O O Hf O O Hf O O Hf O Hf O O O O O Hf O Hf O O O O O O O Hf O O O Hf Hf Hf O O Hf O Hf Hf O O O Hf Hf Hf O O O O O O Hf Hf Hf O O Hf O O O O O O Hf Ge O Li O O O O Li Ge", "tags": "000101110101011001100000000101101110000000101101110011000101111110111101122221211211221121212222121122221221211221121212221111222112111211111212111111111", "positions_angstrom": [[1.98, 3.914, 8.176], [7.871, 2.614, 8.294], [5.545, 5.747, 6.798], [4.584, 7.8, 10.221], [4.013, 0.08, 6.218], [1.784, 0.888, 13.711], [3.457, 5.33, 10.552], [0.626, 4.576, 11.903], [9.98, 6.447, 5.416], [6.873, 4.313, 12.672], [4.756, 4.007, 8.566], [5.534, 0.951, 11.932], [0.583, 4.335, 8.906], [6.588, 9.397, 10.596], [3.738, 8.499, 11.418], [0.914, 9.46, 9.155], [7.845, 2.907, 6.679], [0.291, 3.017, 12.078], [2.004, 10.51, 9.727], [8.814, 4.104, 6.158], [8.344, 1.584, 5.843], [6.611, 7.559, 8.475], [1.002, 4.284, 5.762], [5.262, 9.753, 6.834], [1.362, 9.98, 6.642], [8.335, 0.04, 6.366], [10.143, 5.045, 6.257], [0.033, 1.536, 11.484], [5.351, 8.254, 6.21], [5.501, 4.418, 13.55], [1.952, 9.855, 14.251], [2.798, 0.661, 8.469], [9.982, 5.355, 12.684], [6.112, 9.94, 12.088], [2.971, 1.337, 12.692], [9.176, 7.733, 6.055], [5.084, 4.227, 6.996], [10.095, 8.07, 7.351], [2.203, 3.553, 6.588], [0.196, 9.522, 7.707], [6.27, 3.27, 6.428], [4.989, 9.603, 8.421], [4.38, 2.02, 12.262], [9.394, 0.018, 7.621], [9.064, 1.504, 10.736], [4.626, 4.314, 10.11], [2.123, 1.965, 6.283], [3.215, 5.798, 12.081], [0.343, 0.617, 12.82], [5.996, 5.11, 10.414], [6.756, 10.362, 6.705], [8.835, 9.25, 5.437], [2.808, 7.366, 12.101], [4.8, 9.045, 12.512], [10.26, 2.956, 9.078], [2.582, 0.539, 6.87], [6.294, 7.138, 6.928], [2.912, 9.732, 10.797], [7.734, 7.048, 6.247], [4.525, 5.582, 13.004], [8.342, 4.027, 10.495], [7.325, 5.004, 11.288], [7.876, 6.515, 11.566], [2.014, 4.9, 12.671], [1.217, 1.197, 10.457], [10.331, 5.324, 7.859], [4.324, 2.945, 10.926], [0.736, 5.023, 10.349], [8.776, 2.72, 9.644], [4.77, 2.982, 13.496], [3.7, 4.014, 6.18], [5.766, 8.585, 9.439], [6.829, 2.897, 16.827], [1.843, 8.014, 21.063], [5.34, 1.331, 22.591], [0.092, 1.644, 20.764], [5.339, 4.138, 22.529], [1.756, 3.13, 18.834], [8.843, 2.764, 21.058], [5.077, 1.578, 17.18], [1.529, 1.915, 14.903], [1.84, 1.331, 22.586], [3.769, 4.31, 18.453], [7.956, 2.234, 14.49], [5.344, 9.391, 22.537], [5.344, 8.015, 21.067], [3.37, 8.409, 16.686], [1.98, 8.247, 18.91], [3.593, 10.679, 22.162], [9.419, 10.245, 15.103], [0.094, 10.681, 22.16], [5.518, 0.572, 15.471], [3.592, 1.645, 20.771], [8.843, 6.578, 22.588], [5.338, 6.577, 22.59], [7.096, 9.423, 20.586], [1.747, 2.027, 17.022], [0.092, 6.897, 20.769], [6.99, 4.09, 18.535], [5.293, 8.097, 18.929], [1.841, 6.577, 22.584], [3.592, 6.898, 20.768], [1.839, 4.138, 22.523], [7.092, 6.899, 20.775], [3.26, 11.049, 17.336], [3.586, 4.167, 20.573], [0.09, 5.427, 22.153], [5.448, 5.281, 18.331], [0.092, 9.418, 20.582], [8.939, 8.701, 18.798], [10.333, 4.254, 18.401], [3.588, 5.428, 22.155], [5.341, 2.763, 21.062], [8.363, 5.314, 17.848], [3.646, 3.02, 16.868], [7.094, 10.681, 22.167], [8.779, 4.773, 15.278], [1.841, 2.763, 21.055], [6.977, 9.05, 18.345], [1.846, 9.389, 22.532], [8.841, 4.139, 22.527], [0.087, 4.169, 20.57], [1.813, 7.284, 17.247], [7.433, 10.897, 15.004], [9.708, 9.759, 17.242], [8.833, 3.052, 18.976], [7.09, 4.172, 20.576], [7.092, 1.648, 20.777], [8.844, 9.39, 22.54], [0.24, 8.26, 16.11], [0.546, 0.543, 17.593], [7.09, 5.428, 22.16], [8.952, 6.552, 16.355], [3.745, 9.359, 18.437], [0.1, 6.113, 17.474], [8.847, 1.332, 22.588], [0.048, 9.026, 14.135], [0.195, 3.296, 16.748], [7.582, 7.904, 16.741], [5.508, 10.508, 18.343], [5.312, 2.75, 18.939], [3.601, 9.421, 20.581], [7.22, 9.908, 13.24], [8.844, 8.017, 21.068], [7.464, 3.667, 15.37], [9.123, 7.351, 14.336], [10.283, 3.264, 14.959], [6.029, 4.662, 15.035], [7.838, 10.55, 17.057], [10.199, 8.297, 12.265], [2.651, 5.601, 17.565], [3.675, 9.748, 15.407], [9.21, 6.919, 12.632]]}, "run_times": ["melt and quench of 2 cells with the learned potential PET-MAD, 64 runs (153 atoms): 1,897 to 5,195 s each on 4 vCPUs (AMD EPYC, Intel Xeon).", "r²SCAN relaxation, 127 runs (153 atoms): 91 to 842 s each on 16 vCPUs (AMD EPYC, Intel Xeon).", "HSE06 single point, 4 runs (153 atoms): 380 to 517 s each on 16 vCPUs (AMD EPYC)."]}